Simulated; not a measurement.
{"formula": "Sr3Au3Sn8", "space_group": "C2/m", "property": "plasma frequency and Fermi velocity", "method": {"name": "r²SCAN", "program": "The DFT code and BoltzTraP2 26.3.1", "known_error": "In our tests on 28 metals, its plasma frequencies missed the measured ones by 13% in the median and were mostly too high, most of all in the magnets Fe and FeSn, at 1.7 and 2.6 times the measured."}, "notes": ["BoltzTraP2 interpolated the bands from 9994 irreducible k-points. The sums over the Fermi surface are at 300 K, without spin–orbit coupling. The plasma frequency is Drude's, unscreened. All electrons are taken to have one mean free path λ, which isn't calculated. Correlations that make electrons heavier are left out.", "The remaining notes are on the crystal's structure and ground state.", "r²SCAN puts grey tin, the reference for Sn, about 0.1 eV per atom too far below white tin, the metal (against the real difference in Mehl et al., arXiv:2010.07168). So a metal's formation energy can be about 0.1 eV too high for each Sn atom, as our fit to measured intermetallics also finds, with a wide scatter. That changes its energy above the hull only where elemental Sn is a competing phase."], "values": {"plasma_frequency_eV": 3.36, "rms_fermi_velocity_1e5_m_per_s": 5.92, "resistivity_times_mean_free_path_1e-16_ohm_m2": 27.8, "lowest_plasma_frequency_eV": 2.16, "highest_plasma_frequency_eV": 4.35, "resistivity_times_mean_free_path_along_best_axis_1e-16_ohm_m2": 17.4, "resistivity_times_mean_free_path_along_worst_axis_1e-16_ohm_m2": 57.3}, "structure": {"cell": {"a": 16.963, "b": 5.103, "c": 10.509, "beta": 124.39}, "sites": [["Sr", "2a", 0, 0, 0], ["Sr", "4i", 0.2996, 0, 0.3184], ["Au", "2c", 0, 0, 0.5], ["Au", "4i", 0.3412, 0, 0.6834], ["Sn", "4i", 0.1411, 0, 0.4262], ["Sn", "4i", 0.1478, 0, 0.8747], ["Sn", "4i", 0.3437, 0, 0.9482], ["Sn", "4i", 0.4894, 0, 0.303]], "relaxed_in": "r²SCAN", "starting_structure": "a calculated one from the Alexandria database"}, "ground_state": {"method": "r²SCAN", "program": "dft", "energy_above_hull_meV_per_atom": 101, "magnetic_order": "none"}, "notes_on_the_results": {"notes": ["The plasma frequency is 4.35 eV along b, 3.21 at 18° from [101] and 2.16 at 14° from [10−1], with a root mean square of 3.36. On their own k-mesh, these sums have 0.33 states per eV and atom at the Fermi level.", "The resistivity times λ is 17.4 × 10⁻¹⁶ Ω m² along b, 30.6 at 18° from [101] and 57.3 at 13° from [10−1], with a harmonic mean of 27.8."]}, "run_times": {"this_property": ["r²SCAN single point with band energies, 19 runs (14 atoms, 135 k-points): from 16 s (bands at 64 k-points) to 3.2 min (bands at 1,111 k-points) on 16 vCPUs, summing to 27 min.", "BoltzTraP2, band interpolation and Boltzmann transport, 4 runs (14 atoms, 6 bands): from 2 s (64 irreducible k-points) to 8 s (1,224 irreducible k-points) on 4 vCPUs (Intel Xeon), summing to 17 s.", "BoltzTraP2, band interpolation and Boltzmann transport, 2 runs (14 atoms, 6 bands): 33 s (3,333 irreducible k-points) and 5.0 min (9,994 irreducible k-points) on 32 vCPUs.", "Together these used 10 vCPU-hours."]}}